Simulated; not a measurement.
{"formula": "K2HfF6", "space_group": "Fm-3m", "property": "surface energy and band edges", "of": {"face": "(1 1 0)", "termination": "2 F, with K2HfF2 at 1.41 Å beneath it as cut"}, "method": {"name": "r²SCAN on a slab, with HSE06 for the band edges that are marked so", "program": "dft", "known_error": "In our tests on ten faces, ionisation energies were on average 0.4 eV off in HSE06 and 0.8 in r²SCAN, and up to 1.1 and 1.7 too low (MgO), and seven faces' affinities 0.3 and 0.4 eV off on average, and up to 0.9 and 1.2; the surface energy is untested."}, "notes": ["The band edges are the crystal's own, and leave out the face's states in the gap.", "The cut parts a slightly buckled plane of atoms, and a face that ends in the whole plane can have very different values.", "The cut breaks 23.5 K–F (3.01 Å) bonds per nm², for the two new faces together.", "The slab is bare and stoichiometric. A learned potential (PET-OMat) chose its cut and starting positions, from which r²SCAN relaxed it, with its middle held. A reconstruction may have been missed.", "The values leave out spin–orbit coupling.", "The remaining notes are on the crystal's structure and ground state.", "A real form can lie above another if it is made at high pressure or temperature. DFT can also misrank two forms, as r²SCAN puts rutile above anatase, and hcp Co above bcc.", "The gap of a halide in r²SCAN is typically 25 to 35% too narrow, by our tests."], "caution": "Some of these results are doubtful; see the notes after them.", "structure": {"cell": {"a": 8.506}, "sites": [["K", "8c", 0.25, 0.25, 0.25], ["Hf", "4a", 0, 0, 0], ["F", "24e", 0.2342, 0, 0]], "relaxed_in": "r²SCAN", "starting_structure": "a calculated one from the Materials Project", "slab": {"atoms": 54, "thickness_A": 18.0, "surface_cell": {"a": 6.01, "b": 8.51, "gamma": 90.0}}}, "values": {"surface_energy_J_per_m2": null, "ionisation_energy_eV": 9.35, "electron_affinity_eV": 1.27, "ionisation_energy_hse06_eV": 10.44, "electron_affinity_hse06_eV": 1.13, "gap_at_face_eV": 7.87, "filled_surface_states_above_valence_top_eV": 0.2, "tensile_surface_stress_averaged_over_directions_N_per_m": -0.1, "outer_atoms_move_out_from_slab_middle_A": {"F": -0.13}}, "ground_state": {"method": "r²SCAN", "program": "dft", "energy_above_hull_meV_per_atom": 92, "magnetic_order": "none"}, "notes_on_the_results": {"notes": ["Relaxed in a learned potential, the crystal would itself distort in this face's cell. That may have lowered the surface energy by up to 0.14 J/m², so it isn't given as a value. The slab's free planes may have distorted too, so its other values are less sure.", "The face is weakly bound and r²SCAN lacks long-range dispersion forces, so its surface energy may be too low.", "The gap is wider than any in our tests, so the band edges may be off by more than in those.", "The remaining notes are on the crystal's structure and ground state.", "The crystal lies 92 meV per atom above another structure of this formula, one from the Materials Project in space group C2/c."]}, "run_times": {"this_property": ["The learned potential PET-OMat, first guess at the structure, which DFT may not use (9 atoms): 8 s on 4 vCPUs (AMD EPYC).", "The learned potential PET-OMat, screening and relaxations of candidate slabs, 3 runs (at most 128 atoms): from 2.1 min (1 face) to 5.4 min (8 faces) on 16 vCPUs (Intel Xeon), summing to 10 min.", "r²SCAN relaxation in a fixed cell, 6 runs (cell with vacuum): from 10 s (27 atoms, 9 k-points, 5 steps) to 2.1 min (81 atoms, 9 k-points, 17 steps) on 16 vCPUs, summing to 4.0 min.", "r²SCAN single point, 8 runs: from 4 s (9 atoms, 80 k-points) to 33 s (36 atoms, 12 k-points, cell with vacuum) on 4 vCPUs, summing to 2.3 min.", "r²SCAN single point, 3 runs (cell with vacuum): from 31 s (54 atoms, 8 k-points) to 67 s (54 atoms, 12 k-points) on 16 vCPUs, summing to 2.4 min.", "r²SCAN single point with band energies, 3 runs (cell with vacuum): from 15 s (45 atoms, 16 k-points, bands at 7 k-points) to 3.2 min (81 atoms, 8 k-points, bands at 15 k-points) on 16 vCPUs, summing to 3.8 min.", "r²SCAN single point with band energies, 2 runs (9 atoms, bands at 1 k-point): 3 s (4×4×4 k-mesh) and 4 s (3×3×3 k-mesh) on 4 vCPUs (AMD EPYC).", "HSE06 single point (9 atoms, 3×3×3 k-mesh): 9 s on 16 vCPUs (Intel Xeon).", "HSE06 single point, 2 runs (4 k-points, cell with vacuum): 16 s (27 atoms) and 30 s (36 atoms) on 16 vCPUs (AMD EPYC).", "Together these used 5.8 vCPU-hours.", "These runs were for 3 cuts of its faces together."]}}